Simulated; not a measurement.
{"formula": "Zr4VN4", "space_group": "I4/m", "property": "band gap", "method": {"name": "HSE06, without phonons or spin–orbit coupling", "program": "dft", "known_error": "In our tests HSE06 left no gap in two magnets that are measured to have one of about 1 eV or more."}, "notes": ["The calculation keeps the crystal's symmetry, so it could miss a gap that needs orbitals or charges to order, or atoms to pair.", "The remaining notes are on the crystal's structure and ground state.", "r²SCAN can give a metal moments that are too large, or that the real one lacks, and can choose the wrong order."], "caution": "The crystal's structure or ground state is in some doubt; see the notes after the results.", "values": {"band_gap_eV": 0.0}, "structure": {"cell": {"a": 7.047, "c": 4.612}, "sites": [["Zr", "8h", 0.1959, 0.394, 0], ["V", "2a", 0, 0, 0], ["N", "8h", 0.0973, 0.705, 0]], "relaxed_in": "r²SCAN", "starting_structure": "a guess, made by putting other elements into a known structure and scaling its cell"}, "ground_state": {"method": "r²SCAN", "program": "dft", "energy_above_hull_meV_per_atom": 100, "band_gap_eV": 0.0, "magnetic_order": "antiferromagnetic", "kind_of_order_is_decided_in_this_method": false}, "notes_on_the_results": {"notes": ["The valence and conduction bands overlap, by at least 0.54 eV.", "The remaining notes are on the crystal's structure and ground state.", "The magnetic order is undecided, since the lowest states are too close to rank with confidence.", "The ground state's bands, in r²SCAN, touch or overlap only slightly, and that functional can close a real gap."]}, "run_times": {"this_property": ["HSE06 single point with band energies (36 atoms, 32 k-points, bands at 8 k-points, spin-polarised): 1.7 min on 32 vCPUs (AMD EPYC).", "PBEsol+U single point, 3 runs (36 atoms, 8 k-points, spin-polarised): 10 to 17 s each on 4 vCPUs (AMD EPYC), summing to 42 s.", "PBEsol+U search for the lowest filling of the orbitals (36 atoms, 8 k-points, spin-polarised, light settings): 74 s on 4 vCPUs (AMD EPYC).", "HSE06 single point (36 atoms, 32 k-points, spin-polarised): 79 s on 16 vCPUs (AMD EPYC).", "Together these used 83 vCPU-minutes."]}}